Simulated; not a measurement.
{"formula": "Ba2BiInSe5", "space_group": "Cmc2_1", "property": "relaxed structure and ground state", "method": {"name": "r²SCAN+D3", "program": "dft", "in_general": "The crystal is relaxed with density functional theory in a plane-wave PAW code, using r²SCAN+D3, with spin. That is r²SCAN, a meta-GGA functional, with the D3(BJ) correction for dispersion forces. DFT starts from a learned potential's guess (PET-MAD or PET-OMat) where that lies near the starting structure, and from the starting structure too where the guess goes far. A few collinear magnetic orders are tried wherever a moment survives, and the relaxation keeps the starting symmetry unless such an order lowers it. All this is at 0 K, for perfectly ordered crystals, without zero-point energy, spin–orbit coupling or a Hubbard U. D3 adds an attraction between pairs of atoms, whose strength goes by their elements and their numbers of neighbours. It is used with Becke–Johnson damping and without its three-body term. D4 has one, but its pair terms differ too, since they depend on charges and have other fitted numbers. In the binding between layers, chains or molecules, that difference outweighed the triples in about half of 38 crystals that we compared. For some elements the pairs' strength can change abruptly with the number of neighbours, which put steps of up to 75 meV per atom in the energies of their measured crystals as we scaled the cells. Such steps turned up with Cr, Mn, Fe, Co, Ni, Ge, Mo, Tc, Ru, Pd, In, Sn, W, Re, Tl and Pb, though seldom with some of them.", "caveats": ["Spin–orbit coupling, which is left out, may narrow or close this gap. In our tests on 266 insulators with bismuth, pooled over methods from PBE and r²SCAN to hybrids and G₀W₀, it took 0.45 eV off the gap in the median, and up to 1.7."]}, "notes": ["The dispersion term of r²SCAN+D3 can change abruptly with an atom's number of neighbours. As we scaled measured crystals' cells, this put steps of up to 5 meV per atom in the energies of some with In. We didn't check this crystal or its elements' references for such a step. One could make its cell and energy wrong."], "values": {"volume_Å3_per_atom": 30.38, "density_g_per_cm3": 6.03, "formation_energy_eV_per_atom": -1.461, "band_gap_eV": 1.45, "least_direct_gap_eV": 1.69, "magnetic_order": "none"}, "structure": {"cell": {"a": 4.322, "b": 19.101, "c": 13.248}, "sites": [["Ba", "4a", 0, 0.1133, 0], ["Ba", "4a", 0, 0.1291, 0.3731], ["Bi", "4a", 0, 0.2162, 0.6629], ["In", "4a", 0, 0.442, 0.2438], ["Se", "4a", 0, 0.045, 0.6324], ["Se", "4a", 0, 0.2846, 0.0175], ["Se", "4a", 0, 0.3127, 0.3196], ["Se", "4a", 0, 0.3582, 0.6841], ["Se", "4a", 0, 0.4956, 0.9136]], "relaxed_in": "r²SCAN+D3", "starting_structure": "a measured one from the Crystallography Open Database", "before_relaxation": {"space_group": "Cmc2_1", "cell": {"a": 4.328, "b": 19.117, "c": 13.181}, "sites": [["Ba", "4a", 0, 0.1128, 0], ["Ba", "4a", 0, 0.1284, 0.3758], ["Bi", "4a", 0, 0.218, 0.6638], ["In", "4a", 0, 0.4408, 0.2426], ["Se", "4a", 0, 0.0444, 0.6325], ["Se", "4a", 0, 0.2837, 0.0185], ["Se", "4a", 0, 0.3123, 0.321], ["Se", "4a", 0, 0.3587, 0.6855], ["Se", "4a", 0, 0.4965, 0.9127]]}}, "measured": ["Measured at an unlisted temperature: a = 4.328 Å, b = 19.117 Å and c = 13.181 Å (Lin et al., Journal of Materials Chemistry, 2012; COD 7215114). The relaxed volume is 0.3% larger. In the measured cell, the relaxed fractional coordinates put every atom within 0.04 Å of its measured place."], "notes_on_the_results": {"notes": ["Relaxed Ba₂BiInSe₅: space group Cmc2_1, 18 atoms in the primitive cell, 30.38 Å³ per atom, 6.03 g/cm³", "Neighbours: Ba1 and Ba2 have 8 Se at 3.26 to 3.79 Å. Bi has 6 Se at 2.73 to 3.30 Å [BiSe₆ octahedron, uneven bonds, angles 84 to 97°]. In has 4 Se (1 at 2.55, 2 at 2.63 and 1 at 2.67 Å) [InSe₄ tetrahedron, angles 96 to 117°]. Se1 has 2 In at 2.63 Å (111° apart), 1 Bi at 3.30 Å and 2 Ba at 3.50 and 3.79 Å. Se2 has 2 Bi at 2.89 Å (97° apart) and 3 Ba (1 at 3.28 and 2 at 3.32 Å). Se3 has 1 In at 2.67 Å, 2 Bi at 3.05 Å and 3 Ba (2 at 3.52 and 1 at 3.58 Å). Se4 has 1 Bi at 2.73 Å and 4 Ba (2 at 3.30 and 2 at 3.32 Å). Se5 has 1 In at 2.55 Å and 4 Ba (2 at 3.26 and 2 at 3.32 Å). The shortest Bi–In distance is 3.87 Å.", "Formation energy: −1.461 eV per atom, from bcc Ba (space group Im-3m), rhombohedral Bi (space group R-3m), fcc In (space group Fm-3m, not its usual form) and trigonal Se (space group P3_121).", "Magnetism: no moments survive from a start with parallel spins.", "Band gap (r²SCAN+D3): 1.45 eV, indirect, from a point near k = (0.26, 1, 0) to Γ. The least direct gap is 1.69 eV, at Γ. Spin–orbit coupling, which is left out, may narrow or close this gap. In our tests on 266 insulators with bismuth, pooled over methods from PBE and r²SCAN to hybrids and G₀W₀, it took 0.45 eV off the gap in the median, and up to 1.7. Here k is in the reciprocal axes of the conventional cell."]}, "run_times": {"this_calculation": ["r²SCAN+D3 single point, 2 runs (18 atoms): 66 s (80 k-points) and 93 s (20 k-points, spin-polarised) on 4 vCPUs.", "r²SCAN+D3 relaxation (18 atoms, 20 k-points, 8 steps): 16 s on 16 vCPUs (AMD EPYC).", "r²SCAN+D3 single point with band energies (18 atoms, 20 k-points, bands at 48 k-points): 32 s on 16 vCPUs (AMD EPYC).", "r²SCAN+D3 single point with band energies, 2 runs (18 atoms, 20 k-points): 27 s (bands at 10 k-points) and 33 s (bands at 6 k-points) on 4 vCPUs (AMD EPYC).", "s-dftd3, D3 dispersion energies at several volumes (18 atoms): 1 s on 4 vCPUs (AMD EPYC).", "Together these used 27 vCPU-minutes."]}}